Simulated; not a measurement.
{"formula": "K2Fe2O(BO3)2", "space_group": "P321", "property": "electric field gradients and quadrupole couplings", "method": {"name": "r²SCAN+U (U = 2.5 eV on Fe)", "program": "dft", "known_error": "In our tests on 74 crystals, none a known magnet or with a U, 83 quadrupole couplings lay typically 10% from the measured ones, but small ones can be far off, and in four salts with nearly degenerate d orbitals Fe's Mössbauer splittings were mostly 1.6 to 3 times too large."}, "notes": ["The gradients are for atoms at rest. Vzz is the tensor's principal value of largest size. A coupling is the size of eQVzz/h, for the isotope's tabulated quadrupole moment Q (Stone, IAEA, INDC(NDS)-0833, 2021). A site's number counts its element's sites in the structure's order.", "The remaining notes are on the crystal's structure and ground state.", "In our tests on oxides, the gap in r²SCAN with a U missed measured ones by 0.5 eV on average, and was about as often too wide as too narrow.", "r²SCAN+U can choose the wrong magnetic order, or give one to a crystal that really has none."], "caution": "Some of these results are doubtful; see the notes after them.", "values": {"sites": {"K1": {"Vzz_1e21_V_per_m2": -3.31, "asymmetry": 0.01, "isotope": "39K", "quadrupole_coupling_size_MHz": 4.82, "highest_NQR_line_MHz": 2.41}, "K2": {"Vzz_1e21_V_per_m2": -2.22, "asymmetry": 0.37, "isotope": "39K", "quadrupole_coupling_size_MHz": 3.23, "highest_NQR_line_MHz": 1.65}, "Fe1": {"Vzz_1e21_V_per_m2": -1.49, "asymmetry": 0.0}, "Fe2": {"Vzz_1e21_V_per_m2": -0.86, "asymmetry": 0.0}, "Fe3": {"Vzz_1e21_V_per_m2": -1.12, "asymmetry": 0.0}, "B": {"Vzz_1e21_V_per_m2": 2.62, "asymmetry": 0.01, "Vzz_axis": "at 88° to its shortest bond (to O)", "isotope": "11B", "quadrupole_coupling_size_MHz": 2.57, "highest_NQR_line_MHz": 1.28}, "O1": {"Vzz_1e21_V_per_m2": 4.72, "asymmetry": 0.0, "isotope": "17O", "quadrupole_coupling_size_MHz": 2.92, "highest_NQR_line_MHz": 0.877}, "O2": {"Vzz_1e21_V_per_m2": 4.85, "asymmetry": 0.0, "isotope": "17O", "quadrupole_coupling_size_MHz": 3.0, "highest_NQR_line_MHz": 0.9}, "O3": {"Vzz_1e21_V_per_m2": 6.08, "asymmetry": 0.8, "isotope": "17O", "quadrupole_coupling_size_MHz": 3.77, "highest_NQR_line_MHz": 1.03}, "O4": {"Vzz_1e21_V_per_m2": 6.08, "asymmetry": 0.66, "isotope": "17O", "quadrupole_coupling_size_MHz": 3.76, "highest_NQR_line_MHz": 1.05}, "O5": {"Vzz_1e21_V_per_m2": 6.06, "asymmetry": 0.9, "isotope": "17O", "quadrupole_coupling_size_MHz": 3.75, "highest_NQR_line_MHz": 1.01}}}, "structure": {"cell": {"a": 8.771, "c": 8.58}, "sites": [["K", "3e", 0.3491, 0, 0], ["K", "3f", 0.3226, 0, 0.5], ["Fe", "2c", 0, 0, 0.2112], ["Fe", "2d", "1/3", "2/3", 0.3071], ["Fe", "2d", "1/3", "2/3", 0.731], ["B", "6g", 0.001, 0.6658, 0.7583], ["O", "1a", 0, 0, 0], ["O", "2d", "1/3", "2/3", 0.519], ["O", "6g", 0.0703, 0.8394, 0.2804], ["O", "6g", 0.1009, 0.5863, 0.2411], ["O", "6g", 0.1763, 0.7417, 0.7973]], "relaxed_in": "r²SCAN+U (U = 2.5 eV on Fe)", "starting_structure": "a measured one from the Crystallography Open Database"}, "ground_state": {"method": "r²SCAN+U", "program": "dft", "energy_above_hull_meV_per_atom": 18, "magnetic_order": "ferrimagnetic"}, "notes_on_the_results": {"notes": ["Among the atoms of B, Vzz lies along 6 different directions.", "By Löwdin's projections, B's p orbital along the axis of Vzz holds 0.56 electrons, and the two across it 0.63 each on average. These counts move charge from anions to cations, so they compare only between sites with like neighbours, and to about 0.03 electron. In our tests an imbalance of under 0.2 electron followed the gradient poorly.", "The gradients are those of the magnetic state, whose order, uneven filling of the orbitals or slight distortion can give a site a gradient or an asymmetry that the structure's symmetry forbids. Where it makes a site's atoms differ, the largest is given. Vzz runs from −1.49 to −1.42 at Fe1 and from −0.86 to −0.79 at Fe2. An NQR line leaves out the hyperfine field of that order, which would split it.", "Where the asymmetry is near 1, Vzz's sign and axis say little.", "The remaining notes are on the crystal's structure and ground state.", "Its opposed Fe moments are equal, as in an antiferromagnet, and it counts as ferrimagnetic only because no symmetry relates their sites."]}, "run_times": {"this_property": ["r²SCAN+U single point with electric field gradients (39 atoms, 150 k-points, spin-polarised): 1.8 min on 16 vCPUs (AMD EPYC).", "r²SCAN+U single point (39 atoms, 150 k-points, spin-polarised): 2.2 min on 16 vCPUs (AMD EPYC).", "Together these used 65 vCPU-minutes."]}}